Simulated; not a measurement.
{"formula": "CaNi(SO4)2", "space_group": "C2/m", "property": "Bader charges", "method": {"name": "r²SCAN+U (U = 2.4 eV on Ni), with Bader's analysis of the density", "program": "our DFT code", "known_error": "In our tests on over 100 crystals, our DFT code's and VASP's mean charges of an element differed by 0.01 e in the median, and by about 0.3 e at most, in perchlorates, where our DFT code's match a calculation with all the electrons."}, "notes": ["A Bader charge is not an oxidation state: in a salt it's usually smaller, and in an alloy it also counts how the atoms share the space.", "Our own script averages the atoms' charges, and gives any maximum of the density on a bond between two like atoms of a non-metal or metalloid to those atoms.", "The remaining notes are on the crystal's structure and ground state.", "In our tests on oxides of divalent Mn or Ni, the gap in r²SCAN with a U was mostly too narrow, by up to 1.8 eV.", "r²SCAN+U can choose the wrong magnetic order, or give one to a crystal that really has none."], "values": {"mean_charges_e": {"Ca": 1.7, "Ni": 1.47, "S": 4.1, "O": -1.42}, "mean_basin_volumes_Å3": {"Ca": 12.4, "Ni": 8.8, "S": 3.5, "O": 14.6}}, "structure": {"cell": {"a": 7.978, "b": 5.217, "c": 6.996, "beta": 92.4}, "sites": [["Ca", "2a", 0, 0, 0], ["Ni", "2c", 0, 0, 0.5], ["S", "4i", 0.3636, 0, 0.7251], ["O", "4i", 0.248, 0, 0.5589], ["O", "4i", 0.2827, 0, 0.91], ["O", "8j", 0.0272, 0.2667, 0.2799]], "relaxed_in": "r²SCAN+U (U = 2.4 eV on Ni)", "starting_structure": "a calculated one from the Alexandria database"}, "ground_state": {"method": "r²SCAN+U", "program": "our DFT code", "energy_above_hull_meV_per_atom": 15, "magnetic_order": "antiferromagnetic"}, "run_times": {"this_property": ["Our DFT code, r²SCAN+U single point with Bader charges (24 atoms, 144 k-points, spin-polarised): 58 s on 16 vCPUs (AMD EPYC)."]}}